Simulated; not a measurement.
{"formula": "Tl2Te", "space_group": "C2/c", "property": "relaxed structure and ground state", "method": {"name": "revPBE", "program": "dft", "in_general": "The crystal is relaxed with density functional theory in a plane-wave PAW code, using revPBE, a GGA functional, with spin. DFT starts from a learned potential's guess (PET-MAD or PET-OMat) where that lies near the starting structure, and from the starting structure too where the guess goes far. A few collinear magnetic orders are tried wherever a moment survives, and the relaxation keeps the starting symmetry unless such an order lowers it. All this is at 0 K, for perfectly ordered crystals, without zero-point energy, spin–orbit coupling, a Hubbard U or long-range dispersion forces.", "caveats": ["Spin–orbit coupling, which is left out, may narrow or close this gap. In our tests on 202 insulators with thallium, pooled over methods from PBE and r²SCAN to hybrids and G₀W₀, it took 0.15 eV off the gap in the median, and up to 1.0."]}, "structure": {"cell": {"a": 16.722, "b": 9.409, "c": 33.51, "beta": 96.49}, "sites": [["Tl", "8f", 0.0079, 0.2197, 0.1523], ["Tl", "8f", 0.0383, 0.2951, 0.8133], ["Tl", "8f", 0.0931, 0.1274, 0.5881], ["Tl", "8f", 0.0705, 0.4349, 0.9256], ["Tl", "8f", 0.1115, 0.4177, 0.2448], ["Tl", "8f", 0.1275, 0.4575, 0.0356], ["Tl", "8f", 0.1182, 0.076, -0.008], ["Tl", "8f", 0.1545, 0.0533, 0.7003], ["Tl", "8f", 0.1932, 0.0811, 0.3097], ["Tl", "8f", 0.2008, 0.2021, 0.4265], ["Tl", "8f", 0.235, 0.2368, 0.128], ["Te", "4e", 0, 0.097, 0.25], ["Te", "8f", 0.0439, 0.2548, 0.4908], ["Te", "8f", 0.108, 0.4415, 0.6269], ["Te", "8f", 0.0988, 0.0838, 0.8913], ["Te", "8f", 0.1543, 0.4143, 0.3498], ["Te", "8f", 0.23, 0.2622, 0.7727]], "relaxed_in": "revPBE", "starting_structure": "a measured one from the Crystallography Open Database", "before_relaxation": {"space_group": "C2/c", "cell": {"a": 15.662, "b": 8.987, "c": 31.196, "beta": 100.76}, "sites": [["Tl", "8f", 0.0086, 0.2388, 0.1425], ["Tl", "8f", 0.0395, 0.2594, 0.8078], ["Tl", "8f", 0.083, 0.0902, 0.5849], ["Tl", "8f", 0.083, 0.4103, 0.9298], ["Tl", "8f", 0.1055, 0.4425, 0.2383], ["Tl", "8f", 0.1348, 0.4749, 0.036], ["Tl", "8f", 0.1456, 0.0757, 0.0003], ["Tl", "8f", 0.1486, 0.0452, 0.695], ["Tl", "8f", 0.195, 0.0964, 0.3124], ["Tl", "8f", 0.2144, 0.2439, 0.4379], ["Tl", "8f", 0.2205, 0.2372, 0.1204], ["Te", "4e", 0, 0.0988, 0.25], ["Te", "8f", 0.0317, 0.2437, 0.4825], ["Te", "8f", 0.1048, 0.41, 0.6284], ["Te", "8f", 0.1131, 0.0634, 0.895], ["Te", "8f", 0.1584, 0.434, 0.3511], ["Te", "8f", 0.2307, 0.2498, 0.774]]}}, "values": {"volume_Å3_per_atom": 39.69, "density_g_per_cm3": 7.48, "formation_energy_eV_per_atom": -0.336, "band_gap_eV": 0.86, "least_direct_gap_eV": 0.86, "magnetic_order": "none"}, "measured": ["The calculation began from the structure of COD 2012689 (Černý et al., Acta Crystallographica C, 2002, doi:10.1107/S0108270102005085)."], "notes_on_the_results": {"notes": ["Relaxed Tl₂Te: space group C2/c, 66 atoms in the primitive cell, 39.69 Å³ per atom, 7.48 g/cm³", "Neighbours: Tl1 has 4 Te at 3.27 to 3.74 Å and 4 Tl at 3.78 to 3.98 Å. Tl2 has 4 Te at 3.35 to 3.63 Å [TlTe₄, all to one side, with angles of 74 to 157°; 1 more Te at 4.27 Å]. Tl3 has 3 Te (1 at 3.23, 1 at 3.38 and 1 at 3.49 Å) [TlTe₃ trigonal pyramid]. Tl4 has 5 Te at 3.29 to 3.95 Å and 6 Tl at 3.71 to 4.07 Å. Tl5 has 4 Te at 3.25 to 3.67 Å and 3 Tl (1 at 3.79, 1 at 3.84 and 1 at 3.85 Å) [TlTe₄, all to one side, with angles of 73 to 162°; 1 more Te at 4.16 Å]. Tl6 has 3 Te (1 at 3.26, 1 at 3.33 and 1 at 3.47 Å) and 5 Tl at 3.71 to 3.98 Å. Tl7 has 3 Te (1 at 3.30, 1 at 3.35 and 1 at 3.36 Å) and 3 Tl (1 at 3.78, 1 at 3.81 and 1 at 3.87 Å). Tl8 has 4 Te at 3.26 to 3.79 Å and 5 Tl at 3.78 to 3.98 Å [1 more Te at 4.42 Å]. Tl9 has 6 Te at 3.50 to 3.74 Å [TlTe₆ octahedron, angles 86 to 95°]. Tl10 has 3 Te (1 at 3.28, 1 at 3.33 and 1 at 3.61 Å) and 3 Tl (1 at 3.78, 1 at 3.79 and 1 at 3.88 Å) [1 more Te at 4.07 Å]. Tl11 has 4 Te at 3.31 to 3.70 Å [TlTe₄, all to one side, with angles of 76 to 168°]. Te1 and Te2 have 8 Tl at 3.30 to 3.95 Å. Te3 has 7 Tl at 3.23 to 3.74 Å. Te4, Te5 and Te6 have 8 Tl at 3.25 to 3.79 Å.", "DFT ends in this structure both from the starting structure and from a learned potential's guess.", "Formation energy: −0.336 eV per atom, from hcp Tl (space group P6_3/mmc) and trigonal Te (space group P3_121).", "Magnetism: no moments survive from a start with parallel spins.", "Band gap (revPBE): 0.86 eV, direct, at Γ. Spin–orbit coupling, which is left out, may narrow or close this gap. In our tests on 202 insulators with thallium, pooled over methods from PBE and r²SCAN to hybrids and G₀W₀, it took 0.15 eV off the gap in the median, and up to 1.0."]}, "run_times": {"this_calculation": ["The learned potential PET-MAD, first guess at the structure, which DFT may not use (66 atoms): 12 s on 4 vCPUs (Intel Xeon).", "revPBE single point, 2 runs (66 atoms, 9 k-points, spin-polarised): 28 s to 2.2 min each on 16 vCPUs.", "revPBE relaxation, 5 runs (66 atoms): from 51 s (9 k-points, 2 steps) to 2.3 min (9 k-points, 7 steps) on 16 vCPUs, summing to 8.6 min.", "revPBE single point with band energies, 2 runs (66 atoms, 12 k-points): 38 s (bands at 11 k-points) and 89 s (bands at 31 k-points) on 16 vCPUs (AMD EPYC).", "Together these used 3.6 vCPU-hours."]}}